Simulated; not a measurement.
{"formula": "RbCuGaF6", "space_group": "C2", "property": "effective masses", "method": {"name": "r²SCAN without spin–orbit coupling or phonons, as the bare bands' conductivity masses, averaged over each edge's carriers at 300 K", "program": "The DFT code and BoltzTraP2 26.3.1"}, "notes": ["A carrier's mass is the harmonic mean over directions.", "The distance to the next band is the least at one k-point, among the states within 0.1 eV of the edge.", "A density-of-states mass is that of one band with both spins which would hold as many carriers.", "The moments are held in their order, which a real crystal may have lost at 300 K. Another order, even of nearly the same energy, can halve or double a heavy mass.", "Values are capped at 50 mₑ. A heavier mass is only rough, and the interpolation's noise can make it far too light.", "Coordinates of k are in the reciprocal axes of the conventional cell.", "The remaining notes are on the crystal's structure and ground state.", "r²SCAN can choose the wrong magnetic order, or give one to a crystal that really has none."], "caution": "Some of these results are doubtful; see the notes after them.", "structure": {"cell": {"a": 5.408, "b": 8.853, "c": 6.088, "beta": 92.11}, "sites": [["Rb", "2a", 0, 0, 0], ["Cu", "2b", 0, 0.6798, 0.5], ["Ga", "2b", 0, 0.3426, 0.5], ["F", "4c", 0.118, 0.5117, 0.6753], ["F", "4c", 0.1572, 0.2114, 0.6961], ["F", "4c", 0.1973, 0.83, 0.658]], "relaxed_in": "r²SCAN", "starting_structure": "a calculated one from the Alexandria database"}, "values": {"electron_mass_mₑ": 34, "electron_masses_by_direction_mₑ": {"along b": 20, "at 9° from the normal to the bc plane": 32, "at 9° from c": "over 50"}, "electron_density_of_states_mass_mₑ": 12, "effective_density_of_conduction_states_at_300_K_per_cm3": 9.8e+20, "conduction_bottom_at": "zone-boundary point k = (0, 1, 0.5)", "distance_to_the_next_conduction_band_of_its_spin_eV": 3.05, "distance_to_the_conduction_bottom_of_the_other_spin_eV": 2.88, "hole_mass_mₑ": 36, "hole_masses_by_direction_mₑ": {"along a": 14, "along b": "over 50", "normal to the ab plane": "over 50"}, "hole_density_of_states_mass_mₑ": 15, "effective_density_of_valence_states_at_300_K_per_cm3": 1.4e+21, "valence_top_at": "zone-boundary point k = (0, 0, 0.5)", "distance_to_the_next_valence_band_of_its_spin_eV": 0.98, "distance_to_the_valence_top_of_the_other_spin_eV": 0.77}, "ground_state": {"method": "r²SCAN", "program": "dft", "energy_above_hull_meV_per_atom": 33, "magnetic_order": "ferromagnetic", "kind_of_order_is_decided_in_this_method": false}, "notes_on_the_results": {"notes": ["Electrons, whose edge lies at the zone-boundary point k = (0, 1, 0.5): 20.2 mₑ along b, 32.4 at 9° from the normal to the bc plane and 130 at 9° from c, with a harmonic mean of 34.2. Their density-of-states mass, that of one band with both spins which would hold as many carriers as all their valleys do, is 11.5 mₑ. At the edge's own wavevector, the next band of its spin lies 5.23 eV higher. Among the states within 0.1 eV of the edge, that vertical distance falls to about 3.05 eV. The other spin's edge lies about 2.88 eV higher.", "Holes, whose edge lies at the zone-boundary point k = (0, 0, 0.5): 14.4 mₑ along a, 84 along b and 1200 normal to the ab plane, with a harmonic mean of 36.4. Their density-of-states mass, that of one band with both spins which would hold as many carriers as all their valleys do, is 14.8 mₑ. At the edge's own wavevector, the next band of its spin lies 1.11 eV lower. Among the states within 0.1 eV of the edge, that vertical distance falls to about 0.98 eV. The other spin's edge lies about 0.77 eV lower.", "The gap of these bands, 1.31 eV, is well under HSE06's, 4.72, but HSE06 can overstate the gaps of such compounds, so either may be the nearer.", "The remaining notes are on the crystal's structure and ground state.", "The crystal lies 33 meV per atom above another structure of this formula, one built by analogy with a form of RbCuAlF₆, in space group Pnma.", "The magnetic order is undecided, since the lowest states are too close to rank with confidence.", "Without a U, the gap in r²SCAN of a compound with moments on an open d shell can be several times too narrow."], "on_the_method": {"known_error": "We have no test on magnets or on bands as narrow as its electrons' and holes', whose masses depend strongly on the functional, and whose real carriers often hop as small polarons."}}, "run_times": {"this_property": ["r²SCAN single point with band energies, 4 runs (9 atoms, 294 k-points, spin-polarised): from 11 s (bands at 107 k-points) to 47 s (bands at 320 k-points) on 16 vCPUs, summing to 1.9 min.", "BoltzTraP2, band interpolation and Boltzmann transport (9 atoms, 2 bands, 129 irreducible k-points): 4 s on 4 vCPUs (AMD EPYC).", "Together these used 30 vCPU-minutes."]}}